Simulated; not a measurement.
{"formula": "TbFeO3", "space_group": "Pnma", "property": "the electronic and static permittivities, Born charges and optical vibrations at Γ", "method": {"name": "the dielectric response, starting from the crystal as relaxed in HSEsol", "program": "our DFT code", "run_in": "HSEsol", "as_run": ["Our DFT code calculated the response to a field and the vibrations at Γ by perturbation theory in HSEsol, for the relaxed crystal, in its magnetic order. The force constants come from a coarser k-mesh than usual, on which soft polar vibrations come out too soft."], "by_quantity": ["birefringence: HSEsol, of the electrons alone, at long wavelengths; in size", "refractive index: HSEsol, of the electrons alone, at long wavelengths"], "in_general": "Perturbation theory gives the electronic permittivity and, except in most magnets, the Born charges. Where it can't take the ground state's functional, another stands in. Harmonic vibrations give the ions' part. Against measurements, r²SCAN's electronic permittivity was typically 5% off (HSE06's 2%), at worst 31% high or 66% low, and the top frequency 3%. Across 120 crystals, r²SCAN's static permittivity was typically 4% off below 20, and 21% above. Our DFT code gives the electrons' response and force constants. A repeat uses VASP. Our own scripts take slopes where runs give only forces or Berry phases, impose symmetry and sum rules, find the modes, and apply Gonze and Lee's formulas.", "caveats": ["Our PAW files hold the 4f electrons of Tb in the core, as those of a trivalent ion, so its 4f moments and levels are left out unless a method treats that shell by name."]}, "caution": "Some of these results are doubtful; see the notes after them.", "structure": {"cell": {"a": 5.554, "b": 7.551, "c": 5.245}, "sites": [["Tb", "4c", 0.0683, 0.25, 0.481], ["Fe", "4a", 0, 0, 0], ["O", "4c", 0.4633, 0.25, 0.6081], ["O", "8d", 0.1972, 0.5559, 0.6948]], "relaxed_in": "HSEsol", "starting_structure": "a measured one from the Crystallography Open Database"}, "values": {"electronic_permittivity": 5.08, "static_permittivity": 24.0, "refractive_index": 2.254, "birefringence": 0.048, "lowest_optical_vibration_at_Γ_in_cm⁻¹": 84, "highest_vibration_at_Γ_without_the_longitudinal_shift_in_cm⁻¹": 686, "highest_vibration_at_Γ_with_the_longitudinal_shift_in_cm⁻¹": 686}, "notes_on_the_results": {"notes": ["Our DFT code calculated the response to a field and the vibrations at Γ by perturbation theory in HSEsol, for the relaxed crystal, in its magnetic order. The force constants come from a coarser k-mesh than usual, on which soft polar vibrations come out too soft.", "Electronic permittivity ε∞, with the ions held: 5.19 along a, 4.97 along b and 5.08 along c, with a mean of 5.08. Well below the gap and above the vibrations, the mean gives a refractive index of 2.254, and the birefringence is 0.048.", "Born charges in e, as means over directions: Tb +3.86, Fe +4.02, O1 −2.64 (principal values −3.25, −2.74 and −1.94), O2 −2.62 (principal values −3.36, −2.35 and −2.16).", "Static permittivity, with the ions free and the cell held: 22.7 along a, 24.4 along b and 25.0 along c, with a mean of 24.0. Of the 19.0 that the ions add to the mean, 3.05 comes from the vibration at 256 cm⁻¹ (kinetic energy 64% Fe and 34% O), 2.81 from that at 321 cm⁻¹ (54% Fe and 44% O) and 2.38 from that at 246 cm⁻¹ (54% O and 43% Fe). The lowest vibration that adds 0.1 or more is at 165 cm⁻¹ (46% Fe, 31% Tb and 23% O), and adds 1.29. The polar vibrations' mean frequency, weighted by what each adds and taken over inverse squares, is 241 cm⁻¹.", "Optical vibrations at Γ, without the longitudinal shift, run from 84 to 686 cm⁻¹, and number 57. The lowest one's kinetic energy is 81% Tb and 11% O, and the highest one's 100% O. With the field that a long polar wave brings, the polar vibrations reach 669 cm⁻¹ at most, so the highest frequency is still the 686 of one that isn't polar."]}, "run_times": {"this_calculation": ["Our DFT code, HSEsol DFPT Γ-point phonons with their ground state (20 atoms, 24 k-points, spin-polarised): 37 min on 32 vCPUs (Intel Xeon).", "Our DFT code, HSEsol single point (20 atoms, 24 k-points, spin-polarised): 2.5 min on 16 vCPUs (AMD EPYC).", "Our DFT code, HSEsol DFPT permittivity and Born charges with their ground state (20 atoms, 24 k-points, spin-polarised): 15 min on 32 vCPUs (Intel Xeon).", "Together these used 29 vCPU-hours."]}}